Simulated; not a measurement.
{"film": "amorphous InGaZnO₄", "defect": "none", "method": "Plane-wave PAW DFT in VASP 6.6.1, with the potentials In_d, Ga_d_GW, Zn, O and H, at 450 eV, in a periodic amorphous cell of about 72 metal atoms, made self-consistent at the one k-point (¼, ¼, ¼). Each run begins with a rough one in PBEsol, which in a charged cell gives a BRMIX warning, as it starts from neutral atoms. Every run is a single point at a structure that r²SCAN relaxed in our DFT code, in a cell that a learned potential had quenched. The O K edge is the absorption of X-rays by one O's 1s electron, in the dipole approximation, as the mean of three polarisations. The cell is made self-consistent, without spin, with a whole 1s electron or half of one taken from that O and from the cell, in the meta-GGA r²SCAN or LAK. With that density held, the empty levels are found at four special k-points. A line's energy is its level, plus the cost in total energy of the whole hole in the same functional, plus one constant for each method, which puts crystalline ZnO's highest peak at 537.6 eV, the median of seven published spectra, which span 1.1 eV. Lines are Gaussians, 1 eV wide at half height, and there are no vibrations or excitations of a second electron. Everything is for 528 to 548 eV. The edge is where the cross-section first reaches 0.25 Mb, the mean energy is weighted by it, and a peak is a maximum that stands out by 3% of the highest. An initial-state shift is the depth of r²SCAN's 1s level with no hole, less the mean in the perfect cell. The O were drawn at random. In, Ga and Zn count as bonded to O within 2.65, 2.35 and 2.5 Å, and to H within 2.45, 2.2 and 2.25, and H to O within 1.3.", "film's_making": "The film is modelled by 8 cubic, periodic and stoichiometric cells of 168 atoms, with no surface and no hydrogen of their own. A learned potential cooled each from a melt, at 10 K/ps from 1,900 to 700 K, at no pressure. r²SCAN relaxed the cells to zero pressure, though a cube keeps a shear stress of about 1 GPa, and aged them: it put a vacancy (neutral, and +2) or a proton at each O, or a hydride beside each metal atom, relaxed, undid that and relaxed again, and kept any form that was over 0.04 eV lower with no O–O or metal–metal bond. A wider search can still find lower ones. A sputtered or ALD film isn't made so, and its structure may differ.", "known_errors": "At three sites in r²SCAN with a whole hole, a 3×3×3 mesh in place of the four k-points changed the cross-section by 1% on average, and moved the edge and peaks by at most 0.1 eV, though a faint peak can come or go. No larger cell was tried, and no second code has repeated a spectrum.", "lab_check": "Six measured peaks of crystalline β-Ga₂O₃, In₂O₃ and Mg(OH)₂ were compared with our nearest ones. On the scale that we had fixed beforehand, from the highest peaks of ZnO and MgO, r²SCAN's with a whole hole were 1.0 eV off on average, or 30% of the peaks' spacing, which misses our bar of 15%. That matched different peaks of MgO, so after seeing the spectra we set the scale here on ZnO alone. On it the miss is 0.5 eV (15%) with a whole hole in either functional, which is no fresh test. Half a hole does as well on the oxides, but gives no separate first peak in the hydroxide. The heights weren't checked, and we found no measured spectrum of a film like these or of a defect.", "series": "O K edges: perfect cells of amorphous InGaZnO₄", "cell": {"name": "cell 1", "atoms": "In24 Ga24 Zn24 O96", "side_Å": 12.93, "film's_density_g/cm³": 5.84}, "atoms": [{"O": "atom 142", "neighbours_(and_how_many_O_each_metal_has)": "Ga at 1.89 Å (5 O), In at 2.07 Å (6 O), In at 2.28 Å (6 O), In at 2.52 Å (6 O)", "initial-state_shift_in_r²SCAN_eV": -0.37, "cross-section_in_Mb_at_every_0.5_eV_from_528_eV": {"r²SCAN, whole hole": "0.00 0.00 0.00 0.00 0.00 0.02 0.06 0.15 0.35 0.66 0.93 0.94 0.84 0.71 0.59 0.54 0.54 0.61 0.73 0.77 0.67 0.60 0.62 0.69 0.77 0.81 0.77 0.71 0.58 0.45 0.38 0.33 0.29 0.24 0.22 0.22 0.25 0.30 0.35 0.35 0.34"}, "peaks_in_eV_(and_Mb)": {"r²SCAN, whole hole": "533.2 (0.96), 537.4 (0.77), 540.4 (0.81)", "r²SCAN, half a hole": "533.6 (0.90), 537.2 (0.85), 541.2 (0.99)", "LAK, whole hole": "533.2 (0.92), 537.3 (0.74), 540.4 (0.77)"}, "edge_eV": {"r²SCAN, whole hole": 531.78, "r²SCAN, half a hole": 531.57, "LAK, whole hole": 531.78}, "mean_energy_eV": {"r²SCAN, whole hole": 538.51, "r²SCAN, half a hole": 538.72, "LAK, whole hole": 538.52}}, {"O": "atom 127", "neighbours_(and_how_many_O_each_metal_has)": "Ga at 1.80 Å (4 O), Zn at 1.91 Å (4 O), In at 2.18 Å (5 O)", "initial-state_shift_in_r²SCAN_eV": 0.0, "cross-section_in_Mb_at_every_0.5_eV_from_528_eV": {"r²SCAN, whole hole": "0.00 0.00 0.00 0.00 0.00 0.00 0.02 0.09 0.25 0.48 0.62 0.73 0.78 0.82 0.96 0.96 0.83 0.76 0.82 0.81 0.75 0.67 0.62 0.63 0.64 0.62 0.53 0.45 0.41 0.39 0.36 0.34 0.37 0.36 0.36 0.39 0.40 0.37 0.33 0.30 0.28"}, "peaks_in_eV_(and_Mb)": {"r²SCAN, whole hole": "535.2 (0.99), 537.2 (0.83), 545.9 (0.40)", "r²SCAN, half a hole": "535.2 (1.02), 545.6 (0.48)", "LAK, whole hole": "535.1 (0.99), 537.2 (0.80), 539.8 (0.63), 545.9 (0.39)"}, "edge_eV": {"r²SCAN, whole hole": 531.99, "r²SCAN, half a hole": 531.88, "LAK, whole hole": 531.92}, "mean_energy_eV": {"r²SCAN, whole hole": 538.65, "r²SCAN, half a hole": 538.96, "LAK, whole hole": 538.62}}, {"O": "atom 113", "neighbours_(and_how_many_O_each_metal_has)": "Ga at 1.84 Å (4 O), Ga at 2.09 Å (5 O), Zn at 2.25 Å (5 O), In at 2.25 Å (6 O)", "initial-state_shift_in_r²SCAN_eV": -0.18, "cross-section_in_Mb_at_every_0.5_eV_from_528_eV": {"r²SCAN, whole hole": "0.00 0.00 0.00 0.00 0.00 0.01 0.03 0.09 0.20 0.40 0.80 1.17 1.02 0.76 0.71 0.69 0.70 0.69 0.72 0.82 0.89 0.91 0.91 0.87 0.80 0.74 0.60 0.48 0.40 0.32 0.28 0.27 0.26 0.25 0.25 0.24 0.24 0.26 0.29 0.30 0.31"}, "peaks_in_eV_(and_Mb)": {"r²SCAN, whole hole": "533.6 (1.19), 538.7 (0.91)", "r²SCAN, half a hole": "533.6 (1.02), 540.1 (1.17)", "LAK, whole hole": "533.5 (1.15), 538.2 (0.87)"}, "edge_eV": {"r²SCAN, whole hole": 532.17, "r²SCAN, half a hole": 532.15, "LAK, whole hole": 532.09}, "mean_energy_eV": {"r²SCAN, whole hole": 538.31, "r²SCAN, half a hole": 538.66, "LAK, whole hole": 538.28}}, {"O": "atom 117", "neighbours_(and_how_many_O_each_metal_has)": "Zn at 1.94 Å (5 O), Zn at 2.06 Å (4 O), In at 2.08 Å (5 O), In at 2.17 Å (5 O)", "initial-state_shift_in_r²SCAN_eV": 0.08, "cross-section_in_Mb_at_every_0.5_eV_from_528_eV": {"r²SCAN, whole hole": "0.00 0.00 0.00 0.00 0.00 0.02 0.08 0.17 0.32 0.56 0.77 0.80 0.82 0.85 0.77 0.73 0.77 0.73 0.65 0.63 0.68 0.76 0.77 0.76 0.74 0.66 0.58 0.52 0.45 0.41 0.39 0.35 0.30 0.28 0.30 0.31 0.31 0.32 0.34 0.37 0.38"}, "peaks_in_eV_(and_Mb)": {"r²SCAN, whole hole": "534.4 (0.86), 536.0 (0.77), 538.7 (0.77)", "r²SCAN, half a hole": "533.4 (0.88), 535.8 (0.90), 539.5 (0.97)", "LAK, whole hole": "534.3 (0.86), 536.0 (0.75), 539.6 (0.73)"}, "edge_eV": {"r²SCAN, whole hole": 531.81, "r²SCAN, half a hole": 531.62, "LAK, whole hole": 531.78}, "mean_energy_eV": {"r²SCAN, whole hole": 538.55, "r²SCAN, half a hole": 538.78, "LAK, whole hole": 538.51}}, {"O": "atom 163", "neighbours_(and_how_many_O_each_metal_has)": "Ga at 1.88 Å (5 O), Zn at 2.00 Å (5 O), In at 2.10 Å (5 O), In at 2.17 Å (5 O)", "initial-state_shift_in_r²SCAN_eV": -0.32, "cross-section_in_Mb_at_every_0.5_eV_from_528_eV": {"r²SCAN, whole hole": "0.00 0.00 0.00 0.00 0.00 0.01 0.02 0.06 0.12 0.24 0.48 0.66 0.67 0.63 0.65 0.70 0.76 0.84 0.97 1.07 1.04 1.05 1.08 0.98 0.79 0.62 0.51 0.47 0.45 0.43 0.38 0.35 0.32 0.32 0.33 0.31 0.29 0.29 0.30 0.31 0.33"}, "peaks_in_eV_(and_Mb)": {"r²SCAN, whole hole": "533.8 (0.69), 537.5 (1.07), 538.9 (1.08)", "r²SCAN, half a hole": "533.6 (0.68), 538.9 (1.32)", "LAK, whole hole": "533.7 (0.65), 537.5 (1.02), 538.9 (1.02)"}, "edge_eV": {"r²SCAN, whole hole": 532.52, "r²SCAN, half a hole": 532.4, "LAK, whole hole": 532.49}, "mean_energy_eV": {"r²SCAN, whole hole": 538.91, "r²SCAN, half a hole": 539.3, "LAK, whole hole": 538.91}}, {"O": "atom 84", "neighbours_(and_how_many_O_each_metal_has)": "Ga at 1.89 Å (4 O), Zn at 2.04 Å (4 O), In at 2.19 Å (5 O), In at 2.36 Å (6 O)", "initial-state_shift_in_r²SCAN_eV": 0.37, "cross-section_in_Mb_at_every_0.5_eV_from_528_eV": {"r²SCAN, whole hole": "0.00 0.00 0.00 0.00 0.00 0.00 0.02 0.07 0.21 0.43 0.72 1.03 1.16 0.96 0.72 0.68 0.85 1.01 0.85 0.73 0.86 0.92 0.79 0.58 0.47 0.43 0.38 0.37 0.37 0.34 0.30 0.30 0.33 0.35 0.34 0.33 0.31 0.29 0.31 0.34 0.34"}, "peaks_in_eV_(and_Mb)": {"r²SCAN, whole hole": "533.9 (1.16), 536.5 (1.01), 538.4 (0.92), 544.6 (0.35)", "r²SCAN, half a hole": "534.0 (1.06), 536.4 (1.16), 538.6 (1.15), 544.4 (0.41)", "LAK, whole hole": "533.8 (1.14), 536.4 (0.96), 538.3 (0.88), 544.5 (0.36)"}, "edge_eV": {"r²SCAN, whole hole": 532.11, "r²SCAN, half a hole": 531.99, "LAK, whole hole": 532.05}, "mean_energy_eV": {"r²SCAN, whole hole": 538.32, "r²SCAN, half a hole": 538.57, "LAK, whole hole": 538.3}}, {"O": "atom 124", "neighbours_(and_how_many_O_each_metal_has)": "Zn at 1.94 Å (4 O), Zn at 1.95 Å (4 O), In at 2.11 Å (5 O), Zn at 2.33 Å (5 O)", "initial-state_shift_in_r²SCAN_eV": 0.21, "cross-section_in_Mb_at_every_0.5_eV_from_528_eV": {"r²SCAN, whole hole": "0.00 0.00 0.00 0.00 0.00 0.02 0.07 0.15 0.30 0.54 0.77 0.91 1.01 1.08 1.11 1.05 0.97 0.89 0.69 0.56 0.47 0.44 0.44 0.42 0.40 0.38 0.38 0.38 0.40 0.44 0.46 0.41 0.37 0.36 0.35 0.36 0.37 0.37 0.34 0.31 0.33"}, "peaks_in_eV_(and_Mb)": {"r²SCAN, whole hole": "535.0 (1.11), 542.8 (0.46)", "r²SCAN, half a hole": "535.0 (1.31), 542.5 (0.55), 545.8 (0.44)", "LAK, whole hole": "534.9 (1.08), 542.8 (0.44)"}, "edge_eV": {"r²SCAN, whole hole": 531.86, "r²SCAN, half a hole": 531.7, "LAK, whole hole": 531.76}, "mean_energy_eV": {"r²SCAN, whole hole": 538.27, "r²SCAN, half a hole": 538.44, "LAK, whole hole": 538.18}}, {"O": "atom 80", "neighbours_(and_how_many_O_each_metal_has)": "Ga at 1.85 Å (4 O), Ga at 1.96 Å (5 O), In at 2.16 Å (5 O)", "initial-state_shift_in_r²SCAN_eV": 0.43, "cross-section_in_Mb_at_every_0.5_eV_from_528_eV": {"r²SCAN, whole hole": "0.00 0.00 0.00 0.00 0.00 0.00 0.01 0.05 0.15 0.28 0.47 0.87 1.22 1.25 1.20 1.14 0.97 0.88 0.84 0.75 0.61 0.46 0.42 0.42 0.38 0.37 0.37 0.35 0.32 0.35 0.42 0.44 0.43 0.42 0.38 0.37 0.40 0.40 0.41 0.43 0.43"}, "peaks_in_eV_(and_Mb)": {"r²SCAN, whole hole": "534.2 (1.27), 543.3 (0.44)", "r²SCAN, half a hole": "535.3 (1.26), 543.5 (0.52)", "LAK, whole hole": "534.2 (1.25), 543.4 (0.43)"}, "edge_eV": {"r²SCAN, whole hole": 532.38, "r²SCAN, half a hole": 532.53, "LAK, whole hole": 532.37}, "mean_energy_eV": {"r²SCAN, whole hole": 538.58, "r²SCAN, half a hole": 538.84, "LAK, whole hole": 538.56}}], "mean_spectrum_of_those_atoms": {"cross-section_in_Mb_at_every_0.5_eV_from_528_eV": {"r²SCAN, whole hole": "0.00 0.00 0.00 0.00 0.00 0.01 0.04 0.10 0.24 0.45 0.69 0.89 0.94 0.88 0.84 0.81 0.80 0.80 0.78 0.77 0.75 0.73 0.71 0.67 0.62 0.58 0.51 0.46 0.42 0.39 0.37 0.35 0.33 0.32 0.31 0.32 0.32 0.33 0.33 0.34 0.34", "r²SCAN, half a hole": "0.00 0.00 0.00 0.00 0.01 0.03 0.07 0.15 0.27 0.43 0.64 0.81 0.86 0.88 0.89 0.89 0.91 0.92 0.93 0.92 0.90 0.90 0.88 0.85 0.82 0.75 0.68 0.62 0.56 0.51 0.47 0.44 0.41 0.39 0.38 0.38 0.38 0.38 0.37 0.37 0.37", "LAK, whole hole": "0.00 0.00 0.00 0.00 0.00 0.01 0.05 0.12 0.26 0.47 0.71 0.89 0.92 0.86 0.82 0.79 0.77 0.77 0.75 0.74 0.71 0.69 0.67 0.63 0.60 0.56 0.50 0.45 0.42 0.39 0.36 0.34 0.33 0.32 0.31 0.31 0.32 0.32 0.33 0.33 0.34"}, "peaks_in_eV_(and_Mb)": {"r²SCAN, whole hole": "533.9 (0.94)", "r²SCAN, half a hole": "537.0 (0.93)", "LAK, whole hole": "533.8 (0.92)"}, "edge_eV": {"r²SCAN, whole hole": 532.03, "r²SCAN, half a hole": 531.93, "LAK, whole hole": 531.98}, "mean_energy_eV": {"r²SCAN, whole hole": 538.51, "r²SCAN, half a hole": 538.78, "LAK, whole hole": 538.48}}, "run_times": ["r²SCAN ground state, with core levels and field gradients, in VASP (168 atoms): 577 s on 16 vCPUs (AMD EPYC).", "r²SCAN single point with a core hole, and its absorption at that density, in VASP, 8 runs (168 atoms): 2,177 to 2,890 s each on 16 vCPUs (AMD EPYC).", "r²SCAN single point with half a core hole, and its absorption at that density, in VASP, 8 runs (168 atoms): 1,813 to 3,124 s each on 16 vCPUs (AMD EPYC, Intel Xeon).", "LAK single point with a core hole, and its absorption at that density, in VASP, 8 runs (168 atoms): 1,791 to 3,407 s each on 16 vCPUs (AMD EPYC, Intel Xeon).", "LAK ground state, with core levels and field gradients, in VASP (168 atoms): 547 s on 16 vCPUs (AMD EPYC)."]}